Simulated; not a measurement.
{"material": "amorphous SiO₂/largely crystalline HfO₂ with an oxide layer of 75% Eu and 25% La", "family": "dipole layers between amorphous silica and largely crystalline hafnia", "design": {"dopant": "Eu", "codopant": "La", "share": 25}, "added_cations_1e14_per_cm2": {"Eu": 5.44, "La": 1.81}, "method": "Learned potentials made this structure. NEP89 quenched the two films, and PET-MAD relaxed them, and then, with every mass set to 25 u, melted the middle of the stack at 5000 K, held it at 3200 K for 4.5 ps, cooled it to 1400 K in 9 ps and then to 100 K, and relaxed it. r²SCAN in VASP at 420 eV (PAW, Γ point, dipole correction) then relaxed it for up to 12 steps, towards 0.12 eV/Å. Atoms tagged 0 stayed where the potentials put them, and those tagged 2 moved as one body. A threshold shift is the vacuum step of a blank, which is the same stack with a layer of HfO₂, less this stack's. The learned potential is poor for open 4f shells, so it melted Y in place of Eu, and only the DFT relaxation tells the two apart. There Eu is trivalent, with its 4f electrons held in the core, so their levels are left out of the gap. Our DFT code has no PAW file of Eu, Gd or Yb with 4f in the core, so VASP calculated these cells. The undoped ones are our DFT code's.", "check_against_measurements": "This method missed its check: for six elements, differences between mean shifts were 0.32 V off, where 0.25 was allowed and predicting no change gives 0.44. That supports a large change's direction, and not its size. The other quantities are unchecked. No measured shift was compared for Eu.", "limits": "There is no silicon channel, gate metal or fixed charge, and the layer was put at the interface by hand. The potentials have no explicit long-range electrostatics. PET-MAD's energies favour large dipoles more than r²SCAN's do, so it probably exaggerates differences between layers. The slab's free faces can set its gap. The melt's height is fixed by an assumed volume for each oxide, which the added thickness mostly repeats.", "note": "This is one small glass. Its step scatters from glass to glass by 0.6 to 1.2 V, depending on the layer, so only the mean of many is a prediction. A state's shares are of its weight inside VASP's PAW spheres, and another division would give other shares.", "zero_of_the_shifts": "The blank only adds HfO₂ to HfO₂, which should shift nothing, yet its vacuum step lies 0.26 ± 0.05 V from that of the stack with no layer, for an unknown cause. So the zero of these shifts is unsure by about that much, and those from the blank were mostly more negative than the measured ones.", "threshold_shift_of_all_cells_V": {"mean": -0.453, "standard_error": 0.068, "cells": 128, "mean_from_the_stack_with_no_layer": -0.188}, "r2SCAN": {"vacuum_step_hafnia_less_silica_eV": -3.296, "slab_gap_eV": 3.044, "highest_filled_state_shares": {"Si": 0.0, "O": 0.91, "Hf": 0.0, "La": 0.0, "Eu": 0.09}, "lowest_empty_state_shares": {"Si": 0.0, "O": 0.14, "Hf": 0.86, "La": 0.0, "Eu": 0.0}, "threshold_shift_V": 0.992, "largest_force_left_eV_per_angstrom": 0.219, "dopants": {"Eu": {"effective_coordination_number": 4.53, "oxygen_bond_angstrom": 2.276, "share_of_its_oxygens_on_Si": 0.72, "share_of_its_oxygens_on_Hf": 0.28}, "La": {"effective_coordination_number": 5.96, "oxygen_bond_angstrom": 2.483, "share_of_its_oxygens_on_Si": 0.77, "share_of_its_oxygens_on_Hf": 0.38}}, "Si_O_Si_bridges": 37, "oxygens_on_one_Si": 22, "O_O_bonds": 0}, "structure_from_the_learned_potentials": {"cell_angstrom": [10.5, 10.5, 30.0], "elements": "Si O Si Si Si O O Si O O Si O O O O O Si O Si O O O O Si O Si Si O O O O Si O O O Si Si Si O O O Si Si Si Si O Si O O O O O O Si O O Si O O O O O O O O O Si O O Si O O Hf Hf O O O O Hf O Hf O O O O O O O Hf O O O O Hf Hf O O O Hf Hf O O Hf Hf O O O Hf O O O O O O O Hf Hf O Hf O O O O O O O O Hf O Hf O Hf Hf O O Hf O Hf O Hf O Hf Hf O La O O Eu O Eu O O Eu Eu O O O O O Eu Eu La O O", "tags": "00010100000110000111010101100011010000111011011010101100001101001110101121222121112211121121222212212221221122112221221111221112121121122122111111111111111111111111", "positions_angstrom": [[4.517, 4.554, 6.472], [3.075, 4.313, 7.166], [4.161, 9.939, 6.49], [6.899, 4.799, 13.322], [8.043, 7.101, 6.555], [4.267, 0.52, 10.516], [4.951, 3.144, 5.816], [3.866, 0.668, 8.97], [1.1, 3.578, 8.832], [8.564, 9.489, 8.921], [5.426, 1.963, 6.833], [0.381, 5.2, 12.268], [6.888, 9.149, 13.912], [9.339, 2.092, 8.561], [1.422, 2.11, 6.725], [8.844, 5.83, 5.959], [1.598, 0.598, 7.306], [6.687, 6.377, 13.042], [4.56, 0.691, 12.092], [8.328, 8.586, 11.465], [9.036, 8.365, 6.617], [1.276, 9.5, 15.781], [6.899, 2.22, 7.398], [6.708, 5.843, 15.941], [2.257, 0.732, 8.784], [3.94, 5.93, 10.544], [9.31, 9.303, 10.408], [7.51, 6.721, 8.053], [4.508, 1.939, 8.187], [8.569, 0.456, 6.664], [5.948, 3.782, 12.541], [8.05, 0.785, 17.369], [5.689, 4.797, 7.579], [6.637, 4.564, 14.928], [2.621, 10.382, 6.27], [6.006, 6.187, 8.352], [9.541, 4.578, 6.674], [8.461, 1.982, 7.179], [8.617, 0.681, 13.492], [5.446, 6.124, 9.878], [9.607, 0.353, 11.018], [9.264, 9.726, 7.454], [4.304, 3.715, 12.484], [1.13, 8.006, 15.104], [1.624, 3.633, 7.28], [3.897, 10.073, 13.072], [9.974, 0.862, 12.493], [5.227, 0.574, 6.018], [0.178, 8.446, 10.379], [0.638, 4.596, 6.415], [0.312, 7.79, 13.725], [5.017, 7.252, 7.631], [5.142, 2.245, 18.525], [7.015, 0.242, 13.643], [9.304, 4.631, 8.308], [4.519, 5.859, 5.481], [5.155, 7.275, 6.004], [0.322, 10.137, 7.498], [5.402, 6.767, 15.933], [6.175, 0.666, 12.316], [6.736, 7.377, 5.62], [8.48, 4.449, 13.061], [4.384, 8.617, 5.583], [4.37, 9.854, 8.129], [8.039, 6.726, 15.489], [9.481, 3.647, 10.669], [9.815, 4.037, 12.182], [8.979, 3.137, 6.158], [3.728, 6.945, 11.853], [10.008, 3.449, 9.193], [3.902, 2.12, 12.564], [10.142, 2.532, 12.804], [3.722, 2.899, 22.998], [1.916, 6.919, 20.334], [8.966, 1.488, 22.513], [3.724, 1.527, 24.473], [1.975, 4.017, 22.696], [4.186, 9.907, 16.325], [0.224, 2.903, 22.994], [6.542, 10.34, 20.32], [5.233, 1.275, 20.402], [10.271, 4.382, 15.879], [5.471, 1.489, 22.512], [3.72, 6.787, 24.444], [2.102, 7.941, 18.582], [3.355, 4.763, 17.11], [8.807, 7.981, 18.649], [1.978, 9.274, 22.684], [5.632, 6.537, 20.362], [7.356, 5.177, 17.326], [7.223, 4.348, 24.517], [5.253, 4.788, 19.404], [3.719, 4.345, 24.519], [0.226, 8.157, 22.965], [5.471, 5.495, 24.082], [8.971, 4.014, 22.702], [9.324, 0.608, 16.434], [3.729, 9.583, 24.503], [8.976, 0.233, 24.09], [9.453, 5.901, 16.71], [5.471, 4.015, 22.706], [0.225, 4.348, 24.511], [7.226, 8.154, 22.969], [3.613, 3.777, 18.724], [0.222, 6.787, 24.436], [5.468, 6.742, 22.49], [3.692, 2.718, 20.861], [9.112, 6.665, 20.319], [5.48, 9.272, 22.687], [1.975, 6.747, 22.486], [3.589, 0.182, 20.067], [2.315, 5.101, 19.597], [7.22, 1.529, 24.474], [0.227, 9.585, 24.503], [0.225, 1.528, 24.464], [9.13, 1.515, 20.372], [3.727, 8.155, 22.966], [7.22, 6.788, 24.445], [7.081, 3.752, 18.899], [3.803, 7.437, 20.833], [9.133, 3.091, 19.086], [3.618, 4.489, 13.704], [8.967, 6.744, 22.487], [7.23, 9.584, 24.508], [7.134, 2.506, 20.639], [5.572, 7.737, 18.717], [0.346, 0.326, 19.985], [1.974, 5.495, 24.075], [0.761, 0.244, 13.161], [7.22, 2.901, 23.0], [0.272, 2.665, 20.951], [7.101, 9.018, 19.011], [8.972, 5.495, 24.077], [0.168, 5.431, 20.934], [7.257, 7.811, 20.809], [5.478, 0.233, 24.091], [1.979, 1.491, 22.511], [0.453, 4.118, 19.502], [8.975, 9.272, 22.685], [1.978, 0.233, 24.088], [7.368, 2.25, 17.295], [2.034, 1.313, 20.418], [5.23, 1.082, 16.474], [9.972, 5.652, 18.605], [4.756, 7.797, 13.65], [2.672, 7.43, 15.116], [0.252, 7.326, 16.343], [8.486, 7.736, 13.348], [8.608, 0.271, 18.842], [3.809, 7.861, 17.101], [0.213, 8.007, 20.777], [6.804, 10.198, 17.302], [2.438, 3.927, 15.368], [2.389, 0.506, 14.609], [1.867, 2.621, 18.838], [6.455, 1.088, 14.91], [7.546, 5.342, 20.134], [3.765, 2.121, 15.748], [3.906, 4.37, 11.068], [9.626, 2.384, 15.131], [1.347, 6.989, 11.366], [0.245, 9.328, 18.021], [2.582, 6.238, 9.768], [1.163, 2.181, 15.209]]}, "structure_after_r2SCAN": {"cell_angstrom": [10.5, 10.5, 30.0], "elements": "Si O Si Si Si O O Si O O Si O O O O O Si O Si O O O O Si O Si Si O O O O Si O O O Si Si Si O O O Si Si Si Si O Si O O O O O O Si O O Si O O O O O O O O O Si O O Si O O Hf Hf O O O O Hf O Hf O O O O O O O Hf O O O O Hf Hf O O O Hf Hf O O Hf Hf O O O Hf O O O O O O O Hf Hf O Hf O O O O O O O O Hf O Hf O Hf Hf O O Hf O Hf O Hf O Hf Hf O La O O Eu O Eu O O Eu Eu O O O O O Eu Eu La O O", "tags": "00010100000110000111010101100011010000111011011010101100001101001110101121222121112211121121222212212221221122112221221111221112121121122122111111111111111111111111", "positions_angstrom": [[4.517, 4.554, 6.472], [3.075, 4.313, 7.166], [4.161, 9.939, 6.49], [7.131, 4.639, 13.399], [8.043, 7.101, 6.555], [4.323, 0.526, 10.509], [4.951, 3.144, 5.816], [3.866, 0.668, 8.97], [1.1, 3.578, 8.832], [8.564, 9.489, 8.921], [5.426, 1.963, 6.833], [0.332, 5.26, 12.278], [7.138, 9.118, 13.922], [9.339, 2.092, 8.561], [1.422, 2.11, 6.725], [8.844, 5.83, 5.959], [1.598, 0.598, 7.306], [7.029, 6.218, 13.054], [4.736, 0.6, 12.062], [8.398, 8.645, 11.469], [9.036, 8.365, 6.617], [1.63, 9.438, 15.838], [6.899, 2.22, 7.398], [6.978, 5.798, 15.971], [2.257, 0.732, 8.784], [4.08, 5.796, 10.574], [9.379, 9.29, 10.366], [7.51, 6.721, 8.053], [4.508, 1.939, 8.187], [8.569, 0.456, 6.664], [6.152, 3.662, 12.603], [8.352, 0.75, 17.362], [5.689, 4.797, 7.579], [6.862, 4.483, 15.01], [2.621, 10.382, 6.27], [6.006, 6.187, 8.352], [9.541, 4.578, 6.674], [8.461, 1.982, 7.179], [8.814, 0.702, 13.408], [5.551, 6.083, 9.9], [9.826, 0.305, 10.963], [9.264, 9.726, 7.454], [4.518, 3.61, 12.512], [1.444, 7.964, 15.113], [1.624, 3.633, 7.28], [4.113, 9.942, 13.021], [10.205, 0.812, 12.434], [5.227, 0.574, 6.018], [0.204, 8.369, 10.288], [0.638, 4.596, 6.415], [0.652, 7.782, 13.723], [5.017, 7.252, 7.631], [5.508, 2.264, 18.544], [7.234, 0.207, 13.588], [9.304, 4.631, 8.308], [4.519, 5.859, 5.481], [5.155, 7.275, 6.004], [0.322, 10.137, 7.498], [5.689, 6.738, 15.928], [6.353, 0.583, 12.263], [6.736, 7.377, 5.62], [8.672, 4.093, 13.223], [4.384, 8.617, 5.583], [4.37, 9.854, 8.129], [8.312, 6.661, 15.505], [9.485, 3.647, 10.678], [9.945, 3.948, 12.175], [8.979, 3.137, 6.158], [3.907, 6.812, 11.882], [10.008, 3.449, 9.193], [4.104, 2.012, 12.655], [10.48, 2.472, 12.68], [4.042, 2.834, 22.978], [2.23, 6.867, 20.335], [9.286, 1.424, 22.493], [4.044, 1.462, 24.453], [2.295, 3.952, 22.676], [4.486, 9.966, 16.318], [0.544, 2.838, 22.974], [6.841, 10.307, 20.313], [5.56, 1.256, 20.389], [10.521, 4.403, 15.916], [5.791, 1.424, 22.492], [4.04, 6.722, 24.424], [2.365, 7.895, 18.619], [3.653, 4.864, 17.19], [9.104, 7.936, 18.625], [2.297, 9.209, 22.664], [5.962, 6.505, 20.354], [7.623, 5.161, 17.375], [7.543, 4.283, 24.497], [5.559, 4.755, 19.442], [4.039, 4.28, 24.499], [0.546, 8.092, 22.945], [5.791, 5.43, 24.062], [9.291, 3.949, 22.682], [9.611, 0.544, 16.409], [4.049, 9.518, 24.483], [9.296, 0.168, 24.07], [9.719, 5.902, 16.755], [5.791, 3.95, 22.687], [0.545, 4.283, 24.491], [7.546, 8.089, 22.949], [3.936, 3.772, 18.71], [0.542, 6.722, 24.416], [5.788, 6.677, 22.47], [4.011, 2.67, 20.87], [9.425, 6.622, 20.312], [5.8, 9.207, 22.667], [2.295, 6.682, 22.466], [3.913, 0.195, 19.994], [2.631, 5.045, 19.641], [7.54, 1.464, 24.454], [0.547, 9.52, 24.483], [0.545, 1.463, 24.444], [9.461, 1.487, 20.35], [4.047, 8.09, 22.946], [7.54, 6.723, 24.425], [7.383, 3.723, 18.911], [4.118, 7.394, 20.83], [9.444, 3.062, 19.109], [3.854, 4.445, 13.7], [9.287, 6.679, 22.467], [7.549, 9.519, 24.488], [7.453, 2.474, 20.654], [5.901, 7.7, 18.73], [0.679, 0.318, 19.956], [2.294, 5.43, 24.055], [0.931, 0.166, 13.196], [7.54, 2.836, 22.98], [0.604, 2.627, 20.942], [7.411, 8.99, 19.007], [9.292, 5.43, 24.057], [0.466, 5.377, 20.946], [7.585, 7.785, 20.804], [5.798, 0.168, 24.071], [2.299, 1.426, 22.491], [0.767, 4.093, 19.511], [9.295, 9.207, 22.665], [2.298, 0.168, 24.069], [7.711, 2.236, 17.284], [2.361, 1.302, 20.393], [5.531, 1.117, 16.469], [10.279, 5.622, 18.632], [5.027, 7.687, 13.592], [2.971, 7.351, 15.104], [0.533, 7.284, 16.328], [8.802, 7.7, 13.319], [8.914, 0.245, 18.842], [4.101, 7.889, 17.106], [0.518, 7.945, 20.791], [7.084, 10.188, 17.322], [2.654, 4.034, 15.413], [2.665, 0.533, 14.594], [2.197, 2.614, 18.828], [6.683, 1.076, 14.86], [7.85, 5.32, 20.14], [4.037, 2.205, 15.919], [4.112, 4.229, 11.081], [9.824, 2.392, 15.067], [1.476, 6.99, 11.329], [0.538, 9.292, 18.019], [2.721, 6.092, 9.796], [1.417, 2.235, 15.163]]}, "run_times": ["melt and quench of 2 cells with the learned potential PET-MAD, 64 runs (164 atoms): 1,841 to 7,386 s each on 4 vCPUs (AMD EPYC, Intel Xeon).", "r²SCAN relaxation in VASP, 128 runs (164 atoms): 1,684 to 7,032 s each on 16 vCPUs (AMD EPYC, Intel Xeon).", "HSE06 single point in VASP, 4 runs (164 atoms): 1,469 to 5,395 s each on 16 vCPUs (AMD EPYC, Intel Xeon)."]}